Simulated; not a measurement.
{"formula": "Ca2InGe2", "space_group": "P4/mbm", "property": "plasma frequency and Fermi velocity", "method": {"name": "r²SCAN", "program": "The DFT code and BoltzTraP2 26.3.1", "known_error": "In our tests on 28 metals, its plasma frequencies missed the measured ones by 13% in the median and were mostly too high, most of all in the magnets Fe and FeSn, at 1.7 and 2.6 times the measured."}, "notes": ["BoltzTraP2 interpolated the bands from 225 irreducible k-points. The sums over the Fermi surface are at 300 K, without spin–orbit coupling. The plasma frequency is Drude's, unscreened. All electrons are taken to have one mean free path λ, which isn't calculated. Correlations that make electrons heavier are left out."], "structure": {"cell": {"a": 7.283, "c": 4.528}, "sites": [["Ca", "4g", 0.1746, 0.6746, 0], ["In", "2b", 0, 0, 0.5], ["Ge", "4h", 0.3779, 0.8779, 0.5]], "relaxed_in": "r²SCAN", "starting_structure": "a calculated one from the Alexandria database"}, "values": {"plasma_frequency_eV": 3.76, "rms_fermi_velocity_1e5_m_per_s": 5.77, "resistivity_times_mean_free_path_1e-16_ohm_m2": 22.1, "lowest_plasma_frequency_eV": 3.09, "highest_plasma_frequency_eV": 4.06, "resistivity_times_mean_free_path_along_best_axis_1e-16_ohm_m2": 21.0, "resistivity_times_mean_free_path_along_worst_axis_1e-16_ohm_m2": 24.5}, "ground_state": {"method": "r²SCAN", "program": "dft", "energy_above_hull_meV_per_atom": 28, "magnetic_order": "none"}, "notes_on_the_results": {"notes": ["The plasma frequency is 4.06 eV in the ab plane and 3.09 along c, with a root mean square of 3.76. On their own k-mesh, these sums have 0.39 states per eV and atom at the Fermi level.", "The resistivity times λ is 21.0 × 10⁻¹⁶ Ω m² in the ab plane and 24.5 along c, with a harmonic mean of 22.1."]}, "run_times": {"this_property": ["r²SCAN single point with band energies (10 atoms, 180 k-points, bands at 42 k-points): 12 s on 4 vCPUs (AMD EPYC).", "r²SCAN single point with band energies, 4 runs (10 atoms, 180 k-points): from 10 s (bands at 100 k-points) to 20 s (bands at 320 k-points) on 16 vCPUs, summing to 64 s.", "BoltzTraP2, band interpolation and Boltzmann transport, 3 runs (10 atoms, 6 bands): from 6 s (225 irreducible k-points) to 10 s (100 irreducible k-points) on 4 vCPUs (AMD EPYC), summing to 24 s.", "Together these used 19 vCPU-minutes."]}}